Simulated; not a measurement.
{"formula": "Ca3Bi2Te6", "space_group": "R-3m", "property": "effective masses", "method": {"name": "r²SCAN+rVV10 without spin–orbit coupling or phonons, as the bare bands' conductivity masses, averaged over each edge's carriers at 300 K", "program": "The DFT code and BoltzTraP2 26.3.1", "known_error": "In our tests on two lead chalcogenides, of whose gaps spin–orbit coupling takes much, masses without it were about four times the measured ones or more."}, "notes": ["A carrier's mass is the harmonic mean over directions.", "The distance to the next band is the least at one k-point, among the states within 0.1 eV of the edge.", "A density-of-states mass gives the effective density of states at 300 K, and can lie under the conductivity mass where a band isn't parabolic.", "The remaining notes are on the crystal's structure and ground state.", "The ground state's two gaps alone don't show whether spin–orbit coupling has inverted the bands.", "Without spin–orbit coupling, the gap in r²SCAN+rVV10 of a compound of Pb, Bi or Po can be far wider than the real one, as it is in PbTe and Bi₂Te₃.", "With spin–orbit coupling a gap in r²SCAN+rVV10 is usually too narrow, unless the bands are inverted, so it needn't be nearer the real one than the gap without."], "caution": "Some of these results are doubtful; see the notes after them.", "values": {"electron_mass_mₑ": 0.49, "electron_masses_by_direction_mₑ": {"in the ab plane": 0.38, "along c": 1.1}, "electron_density_of_states_mass_mₑ": 0.39, "effective_density_of_conduction_states_at_300_K_per_cm3": 6.2e+18, "conduction_bottom_at": "Γ", "distance_to_the_next_conduction_band_eV": 0.04, "hole_mass_mₑ": 0.79, "hole_masses_by_direction_mₑ": {"in the ab plane": 0.54, "along c": 10}, "hole_density_of_states_mass_mₑ": 0.77, "effective_density_of_valence_states_at_300_K_per_cm3": 1.7e+19, "valence_top_at": "Γ", "distance_to_the_next_valence_band_eV": 0.45}, "structure": {"cell": {"a": 4.447, "c": 64.542}, "sites": [["Ca", "3a", 0, 0, 0], ["Ca", "6c", 0, 0, 0.2762], ["Bi", "6c", 0, 0, 0.4509], ["Te", "6c", 0, 0, 0.0858], ["Te", "6c", 0, 0, 0.1899], ["Te", "6c", 0, 0, 0.3619]], "relaxed_in": "r²SCAN+rVV10", "starting_structure": "a calculated one, made by putting other elements into a structure from the Materials Project or the Crystallography Open Database and relaxing it with the learned potential PET-OMat"}, "ground_state": {"method": "r²SCAN+rVV10", "program": "dft", "energy_above_hull_meV_per_atom": 15, "magnetic_order": "none"}, "notes_on_the_results": {"notes": ["Spin–orbit coupling, which is left out, takes much of HSE06's gap, so the real masses may be far from these, and even several times lighter.", "Spin–orbit coupling may invert these bands, which would make these masses false."]}, "run_times": {"this_property": ["r²SCAN+rVV10 single point with band energies, 2 runs (11 atoms, 25 k-points): 18 s (bands at 24 k-points) and 22 s (bands at 12 k-points) on 4 vCPUs (AMD EPYC).", "r²SCAN+rVV10 single point with band energies, 4 runs (11 atoms, 25 k-points): from 12 s (bands at 58 k-points) to 41 s (bands at 320 k-points) on 16 vCPUs (AMD EPYC), summing to 1.8 min.", "BoltzTraP2, band interpolation and Boltzmann transport (11 atoms, 5 bands, 117 irreducible k-points): 6 s on 4 vCPUs (AMD EPYC).", "Together these used 32 vCPU-minutes."]}}